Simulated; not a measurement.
{"formula": "KTlO2", "space_group": "R-3m", "property": "relaxed structure and formation energy", "method": {"name": "r²SCAN", "program": "our DFT code", "known_error": "On oxides and halides in our tests, it missed measured formation enthalpies by 0.07 eV per atom and volumes by 1% on average. Its competing phases and elements may have used any of our builds. Put on one zero, their energies agreed within 0.13 meV per atom in nine of ten, but about one magnetic run in fifty ended in another state."}, "notes": ["A learned potential took the relaxation's first steps, and DFT finished it. No distortion of lower symmetry was looked for, except any that an order of spins or orbitals brings, so the crystal may be unstable against one.", "The values with spin–orbit coupling rest on a further run, with no atom moved. All the others leave it out. In our tests on six compounds, our DFT code and VASP differed by 0.01 eV per atom on average in the coupling's effect on the formation energy.", "The hull is built from a list of measured and predicted phases of these elements, in the same method. Most of those were relaxed by a learned potential and then loosely by DFT, which in a few left the potential's cell as it was.", "Without spin–orbit coupling, which lowers free atoms of Tl, Pb, Bi and Po, the cohesive energy is too high.", "The formation energy is relative to bcc K, hcp Tl and O₂ molecules.", "Our list of phases has no other structure of this formula, so none was compared.", "The gap in r²SCAN is typically 20 to 30% too narrow, by our tests."], "values": {"formation_energy_eV_per_atom": -1.181, "energy_above_hull_meV_per_atom": 0, "cohesive_energy_eV_per_atom": 3.34, "band_gap_eV": 1.3, "gap_is_direct": false, "least_direct_gap_eV": 1.42, "density_g_per_cm3": 7.28, "volume_Å3_per_atom": 15.71, "magnetic_order": "none", "formation_energy_with_spin_orbit_eV_per_atom": -1.158, "band_gap_with_spin_orbit_eV": 1.25, "least_direct_gap_with_spin_orbit_eV": 1.37, "dimensions_of_bonding": 3, "is_polar": false, "nearest_neighbours_Å": {"Tl–O": 2.32, "K–O": 2.72}, "neighbours": {"K": "6 O at 2.72 Å [KO₆ octahedron, angles 79 to 101°]", "Tl": "6 O at 2.32 Å [TlO₆ octahedron, angles 84 to 96°]", "O": "3 Tl at 2.32 Å and 3 K at 2.72 Å"}, "shortest_distances_of_other_pairs_Å": {"K–K": 3.45, "Tl–Tl": 3.45, "K–Tl": 3.64}, "lowest_mixture_of_other_formulas": [{"formula": "K3TlO3", "space_group": "P2_1/c", "share_of_atoms": 0.583, "formation_energy_eV_per_atom": -1.241, "structure_is_by_analogy": true}, {"formula": "Tl2O3", "space_group": "Ia-3", "share_of_atoms": 0.417, "formation_energy_eV_per_atom": -0.783, "structure_is_from": "the Materials Project"}], "energy_above_that_mixture_meV_per_atom": -131}, "structure": {"cell": {"a": 3.449, "c": 18.302}, "sites": [["K", "3a", 0, 0, 0], ["Tl", "3b", 0, 0, 0.5], ["O", "6c", 0, 0, 0.232]], "relaxed_in": "r²SCAN", "before_relaxation": {"source": "a calculated one from the Materials Project", "space_group": "R-3m", "cell": {"a": 3.454, "c": 18.307}, "sites": [["K", "3a", 0, 0, 0], ["Tl", "3b", 0, 0, 0.5], ["O", "6c", 0, 0, 0.2321]]}}, "notes_on_the_results": {"notes": ["Through its 6 O, Tl shares edges with 6 Tl. That count leaves out K.", "The relaxed crystal is itself among the listed phases, one from the Materials Project, and the Materials Project or the COD lists a sample in its space group.", "No moments survive from a start with parallel spins.", "The band gap is indirect, from the zone-boundary point k = (0, 0, 1.5) to Γ. The least direct gap lies at Γ. Here k is in the reciprocal axes of the conventional cell."]}, "run_times": {"relaxation_and_ground_state": ["Our DFT code, r²SCAN single point, 3 runs (4 atoms): from 4 s (196 k-points, spin-polarised) to 7 s (722 k-points) on 4 vCPUs (AMD EPYC), summing to 15 s.", "Our DFT code, r²SCAN relaxation (4 atoms, 196 k-points, 4 steps): 7 s on 4 vCPUs (AMD EPYC).", "Our DFT code, r²SCAN single point with band energies, 2 runs (4 atoms, 196 k-points): 5 s (bands at 11 k-points) and 6 s (bands at 98 k-points) on 4 vCPUs (AMD EPYC).", "Our DFT code, r²SCAN+SOC single point with band energies (4 atoms, 108 k-points, bands at 9 k-points): 6 s on 4 vCPUs (AMD EPYC).", "Together these used 2.6 vCPU-minutes."]}}